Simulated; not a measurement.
{"material": "amorphous SiO₂/largely crystalline HfO₂ with an oxide layer of 75% Lu and 25% Ge", "family": "dipole layers between amorphous silica and largely crystalline hafnia", "design": {"dopant": "Ge", "codopant": "Lu", "share": 75}, "added_cations_1e14_per_cm2": {"Ge": 1.81, "Lu": 5.44}, "method": "Learned potentials made this structure. NEP89 quenched the two films, and PET-MAD relaxed them, and then, with every mass set to 25 u, melted the middle of the stack at 5000 K, held it at 3200 K for 4.5 ps, cooled it to 1400 K in 9 ps and then to 100 K, and relaxed it. r²SCAN at 500 eV (PAW, Γ point, dipole correction) then relaxed it for up to 12 steps, towards 0.12 eV/Å. Atoms tagged 0 stayed where the potentials put them, and those tagged 2 moved as one body. The undoped stacks' and crystalline oxides' values were calculated beforehand in the DFT code, with the same PAW files. A threshold shift is the vacuum step of a blank, which is the same stack with a layer of HfO₂, less this stack's.", "check_against_measurements": "This method missed its check: for six elements, differences between mean shifts were 0.32 V off, where 0.25 was allowed and predicting no change gives 0.44. That supports a large change's direction, and not its size. The other quantities are unchecked. No measured shift was compared for Ge. No measured shift was compared for Lu.", "limits": "There is no silicon channel, gate metal or fixed charge, and the layer was put at the interface by hand. The potentials have no explicit long-range electrostatics. PET-MAD's energies favour large dipoles more than r²SCAN's do, so it probably exaggerates differences between layers. The slab's free faces can set its gap. The melt's height is fixed by an assumed volume for each oxide, which the added thickness mostly repeats.", "note": "This is one small glass. Its step scatters from glass to glass by 0.6 to 1.2 V, depending on the layer, so only the mean of many is a prediction. A state's shares are as the DFT code divides it among the atoms, and another division would give other shares.", "zero_of_the_shifts": "The blank only adds HfO₂ to HfO₂, which should shift nothing, yet its vacuum step lies 0.26 ± 0.05 V from that of the stack with no layer, for an unknown cause. So the zero of these shifts is unsure by about that much, and those from the blank were mostly more negative than the measured ones. This layer's mean shift is negative from the blank and positive from the stack with no layer, so the calculation doesn't show which way it moves a threshold.", "threshold_shift_of_all_cells_V": {"mean": -0.256, "standard_error": 0.082, "cells": 127, "mean_from_the_stack_with_no_layer": 0.015}, "r2SCAN": {"vacuum_step_hafnia_less_silica_eV": -0.701, "slab_gap_eV": 3.876, "highest_filled_state_shares": {"Si": 0.0, "O": 0.87, "Hf": 0.03, "Lu": 0.09, "Ge": 0.0}, "lowest_empty_state_shares": {"Si": 0.07, "O": 0.64, "Hf": 0.05, "Lu": 0.06, "Ge": 0.19}, "threshold_shift_V": -1.165, "largest_force_left_eV_per_angstrom": 0.078, "dopants": {"Ge": {"effective_coordination_number": 3.76, "oxygen_bond_angstrom": 1.75, "share_of_its_oxygens_on_Si": 0.43, "share_of_its_oxygens_on_Hf": 0.29}, "Lu": {"effective_coordination_number": 5.14, "oxygen_bond_angstrom": 2.2, "share_of_its_oxygens_on_Si": 0.36, "share_of_its_oxygens_on_Hf": 0.59}}, "Si_O_Si_bridges": 42, "oxygens_on_one_Si": 12, "O_O_bonds": 0}, "structure_from_the_learned_potentials": {"cell_angstrom": [10.5, 10.5, 29.0], "elements": "Si O O O O Si O Si O O O O O O O O Si O O O O Si Si O Si Si Si Si O O O O O O O O O Si O O O Si Si O O O Si O Si Si Si Si O O Si O O O O O O O Si Si O O Si Si O Si O O O O O O O Hf O O O O O O Hf Hf Hf Hf Hf Hf Hf O O Hf Hf Hf Hf Hf Hf Hf Hf Hf Hf O O O O O Hf O O O Hf O O Hf O O O O O O O O O O O O O Hf O O Hf O O O O O Hf O O O O O O O O O Lu Ge O Lu O Lu O O O O Lu O Lu O Ge Lu O", "tags": "000001100110010111111111100010001000000110111110011101001001010011111110221112121112121112222121111112212212211121221112221222122211222211122112111111111111111111111", "positions_angstrom": [[9.438, 1.567, 7.282], [3.667, 6.087, 7.441], [10.252, 8.343, 5.661], [7.912, 2.169, 7.435], [0.241, 3.894, 8.563], [0.661, 10.104, 12.713], [6.818, 9.042, 17.971], [0.986, 3.529, 7.189], [6.335, 0.138, 7.196], [6.985, 5.878, 11.38], [4.282, 1.676, 11.51], [3.45, 8.221, 8.964], [4.907, 9.695, 5.304], [1.49, 2.37, 10.412], [9.073, 8.654, 8.161], [1.36, 5.07, 10.347], [9.394, 7.916, 12.364], [0.339, 3.723, 18.104], [0.282, 8.498, 12.976], [7.338, 7.822, 9.692], [2.272, 10.002, 12.689], [6.219, 7.115, 10.626], [6.742, 2.843, 12.58], [8.231, 8.873, 12.876], [10.32, 5.02, 9.64], [6.342, 1.71, 7.551], [2.511, 9.424, 8.374], [1.383, 8.343, 5.865], [0.13, 0.34, 11.329], [2.467, 2.821, 7.312], [5.47, 8.047, 7.245], [5.261, 2.635, 6.735], [7.837, 3.975, 12.944], [9.355, 0.16, 6.501], [1.267, 4.969, 6.515], [10.402, 2.577, 6.426], [9.43, 6.233, 8.901], [3.481, 10.419, 5.716], [10.253, 1.352, 8.676], [1.825, 10.379, 9.46], [5.234, 6.464, 9.493], [2.72, 5.62, 6.195], [3.731, 2.585, 12.758], [9.299, 4.528, 10.816], [5.714, 1.777, 9.08], [5.611, 8.191, 11.611], [2.321, 3.76, 10.594], [7.583, 8.795, 5.916], [6.082, 9.27, 6.381], [4.968, 2.57, 10.252], [3.162, 9.272, 13.853], [8.893, 7.682, 9.393], [2.229, 6.995, 5.431], [8.769, 4.578, 16.647], [9.071, 9.065, 6.572], [2.196, 9.582, 5.146], [3.609, 4.204, 15.392], [1.453, 8.596, 7.471], [3.56, 4.339, 5.528], [9.69, 8.012, 10.752], [3.37, 10.364, 7.356], [6.192, 4.771, 15.605], [4.518, 7.212, 8.253], [3.714, 2.834, 6.215], [6.203, 3.224, 11.1], [9.178, 6.331, 12.742], [7.252, 4.948, 16.846], [8.328, 5.195, 11.952], [2.901, 3.827, 12.134], [0.749, 0.991, 9.948], [3.762, 3.565, 9.773], [3.457, 1.497, 5.285], [0.248, 9.864, 21.828], [3.752, 2.09, 22.036], [1.777, 7.084, 16.257], [9.369, 7.348, 15.637], [10.398, 1.227, 18.636], [7.251, 0.618, 23.416], [5.51, 3.455, 20.223], [7.247, 9.864, 21.829], [3.385, 7.684, 13.784], [2.077, 5.985, 19.923], [6.891, 3.862, 18.049], [5.499, 7.025, 23.847], [7.35, 4.957, 19.878], [3.75, 0.616, 23.415], [9.011, 2.56, 17.944], [7.158, 10.072, 19.698], [2.009, 7.384, 18.394], [1.999, 8.455, 22.312], [9.0, 3.208, 22.332], [8.998, 4.582, 23.801], [2.001, 1.768, 23.852], [7.725, 8.395, 16.235], [5.5, 8.455, 22.312], [0.37, 10.002, 19.613], [1.833, 2.305, 18.511], [5.494, 2.15, 18.596], [5.384, 7.472, 18.339], [3.76, 4.814, 19.693], [3.781, 10.066, 19.692], [7.249, 5.875, 23.426], [3.749, 5.875, 23.426], [5.512, 8.679, 20.124], [8.999, 7.024, 23.847], [5.498, 9.829, 23.779], [5.556, 5.985, 19.753], [1.997, 4.582, 23.801], [5.5, 3.207, 22.333], [2.891, 2.027, 13.99], [1.95, 3.497, 20.199], [4.171, 0.7, 17.984], [0.249, 5.874, 23.425], [5.264, 7.851, 16.207], [3.747, 4.615, 21.847], [0.25, 0.618, 23.415], [9.004, 9.289, 20.056], [5.45, 0.749, 20.097], [0.046, 0.257, 14.055], [0.248, 4.616, 21.845], [5.499, 4.583, 23.8], [7.25, 4.617, 21.846], [2.005, 8.685, 20.164], [0.25, 2.093, 22.036], [9.002, 9.827, 23.78], [1.998, 7.024, 23.845], [3.739, 8.713, 18.153], [3.75, 7.338, 22.03], [0.248, 7.338, 22.028], [9.0, 8.454, 22.312], [8.912, 6.06, 20.022], [8.921, 3.494, 20.04], [2.001, 3.207, 22.332], [9.0, 1.767, 23.854], [7.249, 7.338, 22.029], [7.251, 2.093, 22.037], [8.742, 2.096, 16.12], [7.175, 1.354, 12.951], [0.168, 5.02, 19.735], [5.502, 1.767, 23.854], [2.001, 9.83, 23.78], [7.458, 1.299, 18.64], [7.091, 6.438, 17.464], [3.745, 9.863, 21.827], [9.088, 9.805, 16.335], [0.276, 6.354, 18.219], [5.247, 3.096, 13.497], [3.727, 3.318, 18.329], [3.67, 6.562, 15.512], [2.102, 3.084, 15.217], [1.946, 1.998, 16.517], [8.563, 0.655, 14.752], [0.959, 4.274, 14.875], [6.302, 9.714, 12.849], [6.831, 9.74, 15.039], [2.114, 0.733, 19.765], [3.759, 6.15, 17.934], [0.836, 9.068, 17.916], [4.647, 10.049, 16.175], [2.606, 9.607, 15.376], [0.019, 5.654, 16.215], [4.546, 10.126, 13.918], [5.157, 3.373, 15.372], [0.497, 8.973, 15.803], [5.513, 1.963, 16.236]]}, "structure_after_r2SCAN": {"cell_angstrom": [10.5, 10.5, 29.0], "elements": "Si O O O O Si O Si O O O O O O O O Si O O O O Si Si O Si Si Si Si O O O O O O O O O Si O O O Si Si O O O Si O Si Si Si Si O O Si O O O O O O O Si Si O O Si Si O Si O O O O O O O Hf O O O O O O Hf Hf Hf Hf Hf Hf Hf O O Hf Hf Hf Hf Hf Hf Hf Hf Hf Hf O O O O O Hf O O O Hf O O Hf O O O O O O O O O O O O O Hf O O Hf O O O O O Hf O O O O O O O O O Lu Ge O Lu O Lu O O O O Lu O Lu O Ge Lu O", "tags": "000001100110010111111111100010001000000110111110011101001001010011111110221112121112121112222121111112212212211121221112221222122211222211122112111111111111111111111", "positions_angstrom": [[9.438, 1.567, 7.282], [3.667, 6.087, 7.441], [10.252, 8.343, 5.661], [7.912, 2.169, 7.435], [0.241, 3.894, 8.563], [0.599, 10.268, 12.648], [6.728, 9.403, 17.82], [0.986, 3.529, 7.189], [6.335, 0.138, 7.196], [7.051, 5.956, 11.37], [4.314, 1.778, 11.459], [3.45, 8.221, 8.964], [4.907, 9.695, 5.304], [1.539, 2.412, 10.364], [9.073, 8.654, 8.161], [1.403, 5.132, 10.258], [9.405, 7.992, 12.356], [0.29, 4.103, 17.946], [0.26, 8.664, 12.96], [7.344, 7.865, 9.679], [2.207, 10.234, 12.574], [6.23, 7.156, 10.617], [6.744, 2.968, 12.475], [8.191, 8.915, 12.786], [10.347, 5.046, 9.63], [6.342, 1.71, 7.551], [2.511, 9.424, 8.374], [1.383, 8.343, 5.865], [0.047, 0.44, 11.255], [2.467, 2.821, 7.312], [5.47, 8.047, 7.245], [5.261, 2.635, 6.735], [7.856, 4.051, 12.914], [9.355, 0.16, 6.501], [1.267, 4.969, 6.515], [10.402, 2.577, 6.426], [9.43, 6.233, 8.901], [3.481, 10.419, 5.716], [10.253, 1.352, 8.676], [1.827, 10.394, 9.45], [5.259, 6.476, 9.483], [2.72, 5.62, 6.195], [3.758, 2.704, 12.69], [9.368, 4.583, 10.849], [5.724, 1.78, 9.071], [5.589, 8.23, 11.581], [2.358, 3.822, 10.51], [7.583, 8.795, 5.916], [6.082, 9.27, 6.381], [4.987, 2.65, 10.193], [3.134, 9.532, 13.729], [8.898, 7.686, 9.396], [2.229, 6.995, 5.431], [8.716, 4.915, 16.607], [9.071, 9.065, 6.572], [2.196, 9.582, 5.146], [3.623, 4.486, 15.221], [1.453, 8.596, 7.471], [3.56, 4.339, 5.528], [9.716, 8.016, 10.741], [3.37, 10.364, 7.356], [6.211, 5.078, 15.413], [4.518, 7.212, 8.253], [3.714, 2.834, 6.215], [6.224, 3.352, 10.993], [9.23, 6.407, 12.768], [7.188, 5.286, 16.718], [8.388, 5.278, 11.961], [2.952, 3.945, 12.034], [0.772, 1.039, 9.919], [3.784, 3.621, 9.67], [3.457, 1.497, 5.285], [0.16, 10.27, 21.673], [3.664, 2.497, 21.882], [1.713, 7.396, 16.118], [9.31, 7.63, 15.522], [10.326, 1.6, 18.488], [7.163, 1.024, 23.262], [5.422, 3.84, 20.072], [7.159, 10.27, 21.675], [3.343, 7.947, 13.649], [2.005, 6.365, 19.786], [6.751, 4.227, 17.899], [5.411, 7.431, 23.693], [7.265, 5.341, 19.725], [3.662, 1.023, 23.261], [8.943, 2.919, 17.813], [7.074, 10.445, 19.545], [1.939, 7.747, 18.263], [1.911, 8.862, 22.158], [8.912, 3.615, 22.178], [8.91, 4.989, 23.647], [1.912, 2.174, 23.697], [7.674, 8.685, 16.118], [5.411, 8.861, 22.158], [0.292, 10.376, 19.452], [1.763, 2.672, 18.379], [5.41, 2.508, 18.461], [5.306, 7.835, 18.206], [3.686, 5.185, 19.543], [3.694, 10.437, 19.54], [7.16, 6.281, 23.272], [3.66, 6.281, 23.272], [5.426, 9.06, 19.972], [8.91, 7.43, 23.693], [5.41, 10.235, 23.625], [5.477, 6.37, 19.624], [1.909, 4.989, 23.646], [5.412, 3.613, 22.178], [2.893, 2.234, 13.936], [1.869, 3.882, 20.05], [4.085, 1.059, 17.839], [0.161, 6.28, 23.271], [5.199, 8.169, 16.064], [3.659, 5.021, 21.693], [0.162, 1.024, 23.261], [8.918, 9.673, 19.903], [5.362, 1.125, 19.956], [-0.011, 0.463, 13.966], [0.16, 5.022, 21.691], [5.411, 4.989, 23.646], [7.162, 5.023, 21.692], [1.924, 9.063, 20.011], [0.161, 2.499, 21.882], [8.914, 10.234, 23.626], [1.91, 7.43, 23.691], [3.668, 9.07, 17.999], [3.661, 7.745, 21.876], [0.16, 7.744, 21.874], [8.911, 8.86, 22.158], [8.825, 6.441, 19.869], [8.838, 3.884, 19.863], [1.913, 3.613, 22.178], [8.912, 2.173, 23.7], [7.161, 7.744, 21.875], [7.163, 2.499, 21.883], [8.649, 2.439, 15.988], [7.175, 1.472, 12.803], [0.085, 5.4, 19.584], [5.414, 2.174, 23.7], [1.912, 10.236, 23.626], [7.391, 1.674, 18.519], [7.012, 6.778, 17.322], [3.656, 10.269, 21.673], [9.028, 10.094, 16.24], [0.194, 6.737, 18.084], [5.271, 3.252, 13.391], [3.649, 3.684, 18.184], [3.62, 6.853, 15.396], [2.102, 3.388, 15.078], [1.867, 2.344, 16.397], [8.513, 0.944, 14.679], [0.966, 4.584, 14.72], [6.296, 9.838, 12.744], [6.8, 10.012, 14.894], [2.03, 1.104, 19.63], [3.69, 6.501, 17.793], [0.779, 9.432, 17.771], [4.593, 10.358, 16.054], [2.576, 9.885, 15.241], [-0.002, 5.94, 16.1], [4.517, 10.384, 13.757], [5.18, 3.67, 15.235], [0.44, 9.254, 15.67], [5.503, 2.272, 16.127]]}, "run_times": ["melt and quench of 2 cells with the learned potential PET-MAD, 64 runs (165 atoms): 2,014 to 6,081 s each on 4 vCPUs (AMD EPYC, Intel Xeon).", "r²SCAN relaxation, 128 runs (165 atoms): 111 to 1,196 s each on 16 vCPUs (AMD EPYC, Intel Xeon).", "HSE06 single point, 4 runs (165 atoms): 721 to 975 s each on 16 vCPUs (AMD EPYC, Intel Xeon)."]}